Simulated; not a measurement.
{"formula": "V6MoCr5", "space_group": "Cmmm", "property": "plasma frequency and Fermi velocity", "method": {"name": "r²SCAN", "program": "The DFT code and BoltzTraP2 26.3.1", "known_error": "In our tests on 28 metals, its plasma frequencies missed the measured ones by 13% in the median and were mostly too high, most of all in the magnets Fe and FeSn, at 1.7 and 2.6 times the measured."}, "notes": ["BoltzTraP2 interpolated the bands from 4048 irreducible k-points. The sums over the Fermi surface are at 300 K, without spin–orbit coupling. The plasma frequency is Drude's, unscreened. All electrons are taken to have one mean free path λ, which isn't calculated. Correlations that make electrons heavier are left out.", "These are the figures of the magnetic order that is given, and can change much with that order.", "The remaining notes are on the crystal's structure and ground state.", "r²SCAN puts the magnetic metals Cr, Fe and Co too low in energy beside many of their compounds, so one that has been made can seem unstable, most of all where that element is among its competing phases.", "r²SCAN can give a metal moments that are too large, or that the real one lacks, and can choose the wrong order."], "values": {"plasma_frequency_eV": 5.21, "rms_fermi_velocity_1e5_m_per_s": 3.62, "resistivity_times_mean_free_path_1e-16_ohm_m2": 7.32, "lowest_plasma_frequency_eV": 4.75, "highest_plasma_frequency_eV": 6.01, "resistivity_times_mean_free_path_along_best_axis_1e-16_ohm_m2": 5.5, "resistivity_times_mean_free_path_along_worst_axis_1e-16_ohm_m2": 8.88, "spin_polarisation_of_current_percent": -11}, "structure": {"cell": {"a": 4.188, "b": 12.595, "c": 5.929}, "sites": [["V", "4k", 0, 0, 0.2543], ["V", "8n", 0, 0.3321, 0.2529], ["Mo", "2b", 0.5, 0, 0], ["Cr", "2c", 0.5, 0, 0.5], ["Cr", "4i", 0, 0.1702, 0], ["Cr", "4j", 0, 0.167, 0.5]], "relaxed_in": "r²SCAN", "starting_structure": "a calculated one from the Alexandria database"}, "ground_state": {"method": "r²SCAN", "program": "dft", "energy_above_hull_meV_per_atom": 56, "magnetic_order": "ferrimagnetic"}, "notes_on_the_results": {"notes": ["The plasma frequency is 6.01 eV along c, 4.76 along a and 4.75 along b, with a root mean square of 5.21.", "The resistivity times λ is 5.50 × 10⁻¹⁶ Ω m² along c, 8.67 along a and 8.88 along b, with a harmonic mean of 7.32.", "The mean plasma frequency is 3.47 eV for the majority spin and 3.88 eV for the minority spin, which add in squares. In these sums the two spins have 0.31 and 0.72 states per eV and atom, with root-mean-square velocities of 4.38 and 3.23 × 10⁵ m/s. With one relaxation time, the current's spin polarisation is 11%, in favour of the minority spin."]}, "run_times": {"this_property": ["r²SCAN single point with band energies, 19 runs (12 atoms, 560 k-points, spin-polarised): from 18 s (bands at 99 k-points) to 60 s (bands at 320 k-points) on 16 vCPUs, summing to 11 min.", "BoltzTraP2, band interpolation and Boltzmann transport, 4 runs (12 atoms): from 8 s (22 bands, 99 irreducible k-points) to 31 s (23 bands, 1,530 irreducible k-points) on 4 vCPUs (AMD EPYC), summing to 62 s.", "BoltzTraP2, band interpolation and Boltzmann transport (12 atoms, 23 bands, 4,048 irreducible k-points): 62 s on 32 vCPUs (Intel Xeon).", "Together these used 3.5 vCPU-hours."]}}